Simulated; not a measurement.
{"material": "amorphous SiO₂/largely crystalline HfO₂ with an oxide layer of 50% Pm and 50% Sm, at 10.9×10¹⁴ cations/cm²", "family": "thinner and thicker dipole layers between amorphous silica and largely crystalline hafnia", "design": {"dopant": "Pm", "codopant": "Sm", "share": 50, "cations": 12}, "added_cations_1e14_per_cm2": {"Pm": 5.44, "Sm": 5.44}, "method": "Learned potentials made this structure. NEP89 quenched the two films, and PET-MAD relaxed them, and then, with every mass set to 25 u, melted the middle of the stack at 5000 K, held it at 3200 K for 4.5 ps, cooled it to 1400 K in 9 ps and then to 100 K, and relaxed it. r²SCAN in our DFT code at 500 eV (PAW, Γ point, dipole correction) then relaxed it for up to 12 steps, towards 0.12 eV/Å. Atoms tagged 0 stayed where the potentials put them, and those tagged 2 moved as one body. The undoped stacks' and crystalline oxides' values were calculated beforehand in our DFT code, with the same PAW files. A threshold shift is the vacuum step of a blank, which is the same stack with a layer of HfO₂, less this stack's. The learned potential is poor for open 4f shells, so it melted La in place of Pm, and only the DFT relaxation tells the two apart. There Pm is trivalent, with its 4f electrons held in the core, so their levels are left out of the gap. The learned potential is poor for open 4f shells, so it melted Y in place of Sm, and only the DFT relaxation tells the two apart. There Sm is trivalent, with its 4f electrons held in the core, so their levels are left out of the gap. The blank's layer has as many cations as this one. What HSE06 adds to the blank is taken from a blank with eight. No cell was tested for whether bonds still join the silica to the hafnia.", "check_against_measurements": "At this dose the method failed its check. With La, Al and Y, mean shifts from the blank were 0.37 V off, where predicting no shift gives 0.29, though the three came out in the measured order. From the stack with no layer, which wasn't the check's zero, they were 0.20 V off. The measured values were interpolated or scaled from other doses, and the other elements and quantities are unchecked at this one. No measured shift was compared for Pm. No measured shift was compared for Sm.", "limits": "There is no silicon channel, gate metal or fixed charge, and the layer was put at the interface by hand. The potentials have no explicit long-range electrostatics. PET-MAD's energies favour large dipoles more than r²SCAN's do, so it probably exaggerates differences between layers. The slab's free faces can set its gap. The melt's height is fixed by an assumed volume for each oxide, which the added thickness mostly repeats.", "note": "This is one small glass. Its step scatters from glass to glass by 0.6 to 1.2 V, depending on the layer, so only the mean of many is a prediction. A state's shares are as our DFT code divides it among the atoms, and another division would give other shares.", "caution": "Some of these results are doubtful; see the notes after them.", "zero_of_the_shifts": "The blank only adds HfO₂ to HfO₂, which should shift nothing, yet its vacuum step lies 0.41 ± 0.05 V from that of the stack with no layer, for an unknown cause. So the zero of these shifts is unsure by about that much, and those from the blank were mostly more negative than the measured ones.", "threshold_shift_of_all_cells_V": {"mean": -0.766, "standard_error": 0.071, "cells": 128, "mean_from_the_stack_with_no_layer": -0.356}, "r2SCAN": {"vacuum_step_hafnia_less_silica_eV": -0.97, "slab_gap_eV": 4.235, "highest_filled_state_shares": {"O": 0.94, "Si": 0.01, "Hf": 0.02, "Sm": 0.03, "Pm": 0.0}, "lowest_empty_state_shares": {"O": 0.55, "Si": 0.02, "Hf": 0.14, "Sm": 0.07, "Pm": 0.22}, "threshold_shift_V": -0.281, "largest_force_left_eV_per_angstrom": 0.153, "dopants": {"Pm": {"effective_coordination_number": 5.01, "oxygen_bond_angstrom": 2.363, "share_of_its_oxygens_on_Si": 0.42, "share_of_its_oxygens_on_Hf": 0.5}, "Sm": {"effective_coordination_number": 5.42, "oxygen_bond_angstrom": 2.341, "share_of_its_oxygens_on_Si": 0.48, "share_of_its_oxygens_on_Hf": 0.4}}, "Si_O_Si_bridges": 40, "oxygens_on_one_Si": 16, "O_O_bonds": 0}, "structure_from_the_learned_potentials": {"cell_angstrom": [10.5, 10.5, 31.0], "elements": "O O O O Si O O Si Si Si O O Si O O O O Si Si O O O O O Si Si O Si O O O O O Si Si Si O Si Si Si Si O O O O O O Si O O O O O O O O O O Si Si Si O O Si O O Si O O O Si O O O Hf O O Hf O O O Hf O O Hf O Hf Hf O O O O Hf Hf Hf O O O Hf Hf O O O O O O O Hf Hf Hf Hf O O Hf Hf O O O O Hf O O Hf Hf O Hf O Hf O O O Hf O O O O O O Hf O O O O O Sm O Pm O Pm Sm O O O O Pm O Pm Sm O O Sm O Pm O Sm O O Sm O O O Pm O O", "tags": "010010111110011101101110100110101000000001110010011010100001000001101110212112121222212221121112211222222211111112221111121121121212121222221211111111111111111111111111111111", "positions_angstrom": [[6.782, 2.084, 7.577], [10.293, 7.825, 10.523], [2.41, 1.189, 8.374], [6.141, 0.869, 5.337], [0.998, 6.981, 11.286], [6.708, 7.78, 6.606], [4.091, 5.675, 12.575], [9.08, 2.411, 11.158], [10.133, 4.88, 9.829], [6.604, 7.894, 12.074], [9.7, 2.115, 12.66], [4.824, 8.987, 5.458], [7.979, 6.825, 7.024], [5.151, 2.351, 12.11], [4.697, 6.032, 10.062], [0.842, 5.467, 10.75], [10.348, 5.186, 8.259], [2.288, 0.459, 9.831], [8.799, 7.333, 9.946], [9.706, 1.882, 7.98], [1.165, 0.857, 10.88], [6.802, 9.053, 13.173], [8.786, 5.727, 10.243], [5.014, 4.557, 7.774], [4.97, 1.915, 13.707], [10.426, 5.354, 6.644], [1.465, 5.712, 6.192], [0.215, 1.066, 16.276], [2.179, 9.399, 9.371], [2.702, 5.34, 8.469], [10.072, 3.353, 10.267], [10.083, 3.88, 6.087], [3.803, 0.829, 13.911], [9.359, 0.531, 8.814], [7.016, 2.098, 5.964], [4.957, 0.007, 6.065], [5.346, 5.989, 5.516], [6.513, 0.741, 8.434], [1.21, 9.049, 8.097], [5.143, 7.518, 6.125], [9.977, 2.309, 6.433], [7.64, 8.059, 10.815], [9.39, 5.798, 14.177], [9.732, 2.46, 16.295], [9.336, 6.486, 6.148], [7.905, 10.429, 8.452], [3.632, 0.895, 10.657], [2.366, 6.455, 7.342], [0.948, 1.643, 6.098], [5.048, 8.004, 11.612], [6.007, 1.301, 9.855], [7.331, 5.355, 7.213], [0.882, 7.063, 12.908], [8.602, 1.874, 5.624], [4.209, 3.458, 9.939], [1.222, 7.476, 7.888], [6.362, 3.542, 5.564], [3.753, 7.246, 6.988], [2.174, 0.802, 6.778], [4.035, 6.76, 11.382], [5.979, 4.816, 6.494], [10.334, 9.829, 8.373], [5.356, 10.391, 7.663], [4.13, 4.898, 9.09], [1.809, 9.721, 6.75], [2.56, 7.351, 11.052], [4.758, 2.038, 10.541], [3.577, 0.885, 5.958], [9.084, 0.97, 10.366], [4.837, 3.42, 14.333], [10.439, 7.012, 14.248], [8.545, 7.534, 8.343], [7.648, 5.663, 23.836], [9.89, 0.138, 17.347], [2.396, 6.782, 24.133], [7.806, 6.604, 20.07], [3.442, 4.086, 20.082], [9.398, 1.53, 24.134], [7.167, 0.771, 18.133], [7.646, 8.189, 23.644], [1.951, 5.396, 18.212], [4.146, 4.198, 25.233], [4.138, 2.942, 23.65], [5.896, 8.155, 25.596], [2.396, 1.533, 24.134], [7.685, 3.168, 11.308], [5.898, 6.781, 24.128], [4.146, 9.448, 25.231], [2.399, 5.348, 25.663], [2.378, 1.985, 21.971], [2.46, 7.03, 21.912], [0.643, 8.188, 23.647], [7.468, 8.079, 21.397], [0.886, 6.968, 17.541], [4.28, 2.734, 21.426], [5.9, 5.347, 25.656], [0.644, 2.939, 23.652], [5.831, 7.073, 22.034], [6.52, 0.632, 20.038], [5.897, 1.531, 24.133], [9.397, 2.903, 25.604], [2.394, 8.155, 25.602], [5.896, 0.095, 25.659], [2.398, 0.097, 25.66], [4.146, 0.416, 23.841], [7.646, 2.939, 23.649], [5.697, 4.155, 21.531], [7.592, 5.864, 18.098], [7.424, 3.311, 21.698], [0.505, 2.755, 21.51], [4.182, 8.181, 21.334], [4.289, 2.695, 17.138], [7.596, 3.543, 14.195], [0.646, 9.444, 25.231], [7.647, 9.443, 25.23], [9.397, 0.094, 25.661], [9.149, 4.295, 21.708], [7.401, 9.41, 15.707], [9.448, 1.653, 22.1], [9.662, 5.741, 20.485], [8.176, 9.576, 20.16], [7.647, 0.414, 23.842], [4.143, 4.288, 18.154], [4.457, 7.661, 17.35], [9.396, 8.152, 25.599], [2.359, 5.857, 20.185], [9.487, 8.307, 14.368], [7.648, 4.197, 25.229], [6.024, 1.614, 21.995], [9.396, 5.346, 25.658], [4.644, 1.475, 19.823], [0.647, 4.196, 25.236], [9.134, 4.631, 18.814], [5.896, 2.906, 25.601], [2.736, 9.501, 20.688], [0.647, 0.412, 23.841], [0.649, 5.661, 23.843], [2.395, 2.906, 25.606], [9.399, 6.78, 24.129], [4.138, 8.191, 23.647], [4.019, 7.049, 19.602], [4.146, 5.665, 23.842], [2.361, 8.24, 17.569], [9.316, 7.28, 17.528], [7.44, 7.172, 14.982], [6.273, 1.205, 14.397], [3.045, 5.186, 14.593], [1.474, 3.618, 13.982], [2.984, 0.409, 18.405], [6.459, 4.321, 12.606], [6.468, 7.573, 17.816], [0.198, 0.583, 14.717], [7.429, 5.342, 16.19], [4.553, 9.707, 17.153], [6.521, 3.071, 16.215], [5.053, 7.674, 15.364], [8.522, 10.451, 13.926], [9.272, 2.204, 18.562], [6.112, 4.467, 18.331], [0.485, 1.86, 19.734], [8.163, 9.286, 17.778], [6.888, 6.494, 12.858], [1.633, 1.514, 13.007], [9.392, 7.268, 21.941], [5.246, 9.784, 15.087], [7.718, 2.278, 20.066], [0.658, 7.109, 19.741], [9.734, 3.687, 14.379], [0.936, 4.684, 20.941], [5.757, 9.376, 20.874], [1.699, 1.305, 16.798], [0.701, 8.978, 21.406], [4.059, 5.688, 16.725], [1.003, 6.672, 15.47]]}, "structure_after_r2SCAN": {"cell_angstrom": [10.5, 10.5, 31.0], "elements": "O O O O Si O O Si Si Si O O Si O O O O Si Si O O O O O Si Si O Si O O O O O Si Si Si O Si Si Si Si O O O O O O Si O O O O O O O O O O Si Si Si O O Si O O Si O O O Si O O O Hf O O Hf O O O Hf O O Hf O Hf Hf O O O O Hf Hf Hf O O O Hf Hf O O O O O O O Hf Hf Hf Hf O O Hf Hf O O O O Hf O O Hf Hf O Hf O Hf O O O Hf O O O O O O Hf O O O O O Sm O Pm O Pm Sm O O O O Pm O Pm Sm O O Sm O Pm O Sm O O Sm O O O Pm O O", "tags": "010010111110011101101110100110101000000001110010011010100001000001101110212112121222212221121112211222222211111112221111121121121212121222221211111111111111111111111111111111", "positions_angstrom": [[6.782, 2.084, 7.577], [10.33, 7.884, 10.427], [2.41, 1.189, 8.374], [6.141, 0.869, 5.337], [1.07, 7.068, 11.144], [6.708, 7.78, 6.606], [4.095, 5.877, 12.465], [9.061, 2.436, 11.122], [10.14, 4.91, 9.839], [6.606, 8.172, 11.956], [9.596, 2.152, 12.664], [4.824, 8.987, 5.458], [7.979, 6.825, 7.024], [5.152, 2.489, 12.05], [4.782, 6.046, 10.004], [0.865, 5.528, 10.716], [10.348, 5.186, 8.259], [2.287, 0.482, 9.844], [8.823, 7.384, 9.932], [9.706, 1.882, 7.98], [1.175, 0.897, 10.89], [6.789, 9.454, 12.902], [8.802, 5.78, 10.276], [5.014, 4.557, 7.774], [4.904, 2.172, 13.65], [10.426, 5.354, 6.644], [1.465, 5.712, 6.192], [0.259, 1.052, 16.121], [2.17, 9.426, 9.366], [2.702, 5.34, 8.469], [10.113, 3.391, 10.306], [10.083, 3.88, 6.087], [3.706, 1.104, 13.788], [9.359, 0.531, 8.814], [7.016, 2.098, 5.964], [4.957, 0.007, 6.065], [5.346, 5.989, 5.516], [6.513, 0.741, 8.434], [1.21, 9.049, 8.097], [5.143, 7.518, 6.125], [9.977, 2.309, 6.433], [7.683, 8.191, 10.725], [9.375, 6.052, 13.804], [9.748, 2.427, 16.091], [9.336, 6.486, 6.148], [7.905, 10.429, 8.452], [3.645, 0.909, 10.645], [2.366, 6.455, 7.342], [0.948, 1.643, 6.098], [5.063, 8.192, 11.405], [6.0, 1.307, 9.846], [7.331, 5.355, 7.213], [1.033, 7.274, 12.754], [8.602, 1.874, 5.624], [4.181, 3.47, 9.916], [1.222, 7.476, 7.888], [6.362, 3.542, 5.564], [3.753, 7.246, 6.988], [2.174, 0.802, 6.778], [4.09, 6.908, 11.236], [5.979, 4.816, 6.494], [10.334, 9.829, 8.373], [5.356, 10.391, 7.663], [4.13, 4.898, 9.09], [1.809, 9.721, 6.75], [2.614, 7.398, 10.808], [4.754, 2.057, 10.525], [3.577, 0.885, 5.958], [9.102, 0.986, 10.356], [4.724, 3.66, 14.274], [10.482, 7.197, 14.006], [8.545, 7.534, 8.343], [7.786, 6.175, 23.597], [9.909, 0.144, 17.184], [2.534, 7.294, 23.894], [7.994, 7.277, 19.641], [3.519, 4.493, 19.915], [9.536, 2.042, 23.895], [7.148, 1.104, 17.851], [7.784, 8.701, 23.405], [1.942, 5.602, 18.035], [4.284, 4.71, 24.994], [4.276, 3.453, 23.411], [6.034, 8.666, 25.357], [2.534, 2.045, 23.895], [7.674, 3.202, 11.135], [6.036, 7.292, 23.889], [4.283, 9.959, 24.992], [2.537, 5.86, 25.424], [2.557, 2.42, 21.786], [2.558, 7.498, 21.632], [0.781, 8.7, 23.408], [7.633, 8.59, 21.155], [0.876, 7.145, 17.254], [4.459, 3.186, 21.219], [6.037, 5.858, 25.417], [0.782, 3.451, 23.413], [5.991, 7.582, 21.778], [6.578, 1.082, 19.774], [6.035, 2.043, 23.894], [9.535, 3.415, 25.365], [2.532, 8.667, 25.363], [6.034, 0.607, 25.42], [2.535, 0.609, 25.421], [4.284, 0.928, 23.602], [7.784, 3.45, 23.41], [5.906, 4.561, 21.238], [7.588, 5.914, 17.968], [7.648, 3.71, 21.435], [0.752, 3.175, 21.275], [4.325, 8.567, 20.985], [4.229, 2.744, 17.005], [7.45, 3.833, 14.003], [0.784, 9.956, 24.992], [7.785, 9.955, 24.99], [9.535, 0.605, 25.422], [9.105, 5.004, 21.627], [7.388, 9.563, 15.526], [9.542, 2.285, 21.821], [9.732, 6.207, 20.278], [8.337, 10.168, 20.051], [7.785, 0.926, 23.603], [4.037, 4.403, 17.912], [4.414, 7.774, 17.04], [9.534, 8.664, 25.36], [2.435, 6.232, 19.927], [9.57, 8.514, 14.179], [7.786, 4.709, 24.99], [6.161, 2.026, 21.759], [9.533, 5.858, 25.419], [4.708, 1.922, 19.61], [0.785, 4.707, 24.997], [9.196, 4.93, 18.788], [6.033, 3.418, 25.362], [2.908, 9.889, 20.288], [0.785, 0.924, 23.602], [0.786, 6.173, 23.604], [2.533, 3.417, 25.367], [9.536, 7.292, 23.89], [4.276, 8.703, 23.408], [4.101, 7.373, 19.326], [4.283, 6.177, 23.602], [2.379, 8.34, 17.144], [9.334, 7.443, 17.133], [7.554, 7.236, 14.972], [6.205, 1.493, 14.387], [2.997, 5.326, 14.357], [1.449, 3.767, 13.796], [3.234, 0.721, 18.174], [6.435, 4.59, 12.303], [6.502, 7.508, 17.297], [0.301, 0.552, 14.577], [7.89, 5.162, 16.174], [4.633, 9.811, 17.018], [6.463, 3.227, 16.047], [4.911, 7.782, 15.099], [8.555, 10.57, 13.881], [9.463, 2.308, 18.405], [6.014, 4.643, 18.051], [0.791, 2.175, 19.577], [8.074, 9.379, 17.696], [6.845, 6.811, 12.798], [1.543, 1.661, 12.977], [9.528, 7.788, 21.685], [5.18, 9.94, 14.81], [7.783, 2.701, 19.754], [0.759, 7.518, 19.46], [9.645, 3.926, 14.35], [0.988, 5.117, 20.754], [5.873, 9.716, 20.366], [1.686, 1.39, 16.725], [0.922, 9.244, 21.132], [3.989, 5.736, 16.446], [0.99, 6.687, 15.225]]}, "notes_on_the_results": {"known_limit": "Where our DFT code holds a lanthanide's 4f shell in the core, it uses pslibrary's PAW files with an added f projector. That projector was set by agreement with VASP, so a repeat in VASP isn't wholly independent. "}, "run_times": ["melt and quench of 2 cells with the learned potential PET-MAD, 64 runs (174 atoms): 3,325 to 5,804 s each on 4 vCPUs (AMD EPYC, Intel Xeon).", "r²SCAN relaxation in our DFT code, 128 runs (174 atoms): 193 to 1,130 s each on 16 vCPUs (AMD EPYC, Intel Xeon).", "HSE06 single point in our DFT code, 4 runs (174 atoms): 570 to 1,102 s each on 16 vCPUs (AMD EPYC, Intel Xeon)."]}